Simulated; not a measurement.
{"formula": "Sc6Sb3AsSe2", "space_group": "C2/m", "property": "relaxed structure and formation energy", "method": {"name": "r²SCAN", "program": "dft", "known_error": "On compounds other than oxides and halides in our tests, it missed measured formation enthalpies by 0.06 eV per atom and volumes by 1.6% on average. Its competing phases and elements may have used any of our builds. Put on one zero, their energies agreed within 0.13 meV per atom in nine of ten, but about one magnetic run in fifty ended in another state."}, "notes": ["A learned potential took the relaxation's first steps, and DFT finished it. No distortion of lower symmetry was looked for, except any that an order of spins or orbitals brings, so the crystal may be unstable against one.", "The values with spin–orbit coupling rest on a further run, with no atom moved. All the others leave it out.", "The hull is built from a list of measured and predicted phases of these elements, in the same method. Most of those were relaxed by a learned potential and then loosely by DFT, which in a few left the potential's cell as it was.", "In our tests the cohesive energies of 22 transition metals missed by 0.4 eV per atom on average, and a compound carries its elements' errors in proportion.", "The states at the Fermi level are averaged over about 0.1 eV.", "A label such as Sc1 counts that element's sites, in the structure's order.", "Our list of phases has no other structure of this formula, so none was compared."], "structure": {"cell": {"a": 6.929, "b": 12.005, "c": 6.987, "beta": 109.22}, "sites": [["Sc", "4i", 0.2537, 0, 0.7372], ["Sc", "8j", 0.2408, 0.3372, 0.7344], ["Sb", "2a", 0, 0, 0], ["Sb", "4g", 0, 0.3306, 0], ["As", "2d", 0, 0.5, 0.5], ["Se", "4h", 0, 0.1659, 0.5]], "relaxed_in": "r²SCAN", "before_relaxation": {"source": "a calculated one from the Alexandria database", "space_group": "C2/m", "cell": {"a": 6.929, "b": 12.015, "c": 7.011, "beta": 109.18}, "sites": [["Sc", "4i", 0.2521, 0, 0.7352], ["Sc", "8j", 0.2404, 0.3368, 0.7322], ["Sb", "2a", 0, 0, 0], ["Sb", "4g", 0, 0.3307, 0], ["As", "2d", 0, 0.5, 0.5], ["Se", "4h", 0, 0.166, 0.5]]}}, "values": {"formation_energy_eV_per_atom": -1.436, "energy_above_hull_meV_per_atom": 25, "cohesive_energy_eV_per_atom": 4.75, "band_gap_eV": 0.0, "states_at_fermi_level_per_eV_per_atom": 0.36, "unenhanced_sommerfeld_coefficient_mJ_per_K2_per_mol_of_atoms": 0.84, "density_g_per_cm3": 5.25, "volume_Å3_per_atom": 22.86, "magnetic_order": "none", "formation_energy_with_spin_orbit_eV_per_atom": -1.436, "band_gap_with_spin_orbit_eV": 0.0, "states_at_fermi_level_with_spin_orbit_per_eV_per_atom": 0.36, "dimensions_of_bonding": 3, "is_polar": false, "nearest_neighbours_Å": {"Sc–As": 2.74, "Sc–Se": 2.8, "Sc–Sb": 2.88}, "neighbours": {"Sc1": "1 As at 2.74 Å, 2 Se at 2.81 Å and 3 Sb (2 at 2.89 and 1 at 2.93 Å)", "Sc2": "1 As at 2.74 Å, 2 Se at 2.80 and 2.81 Å and 3 Sb (2 at 2.88 and 1 at 2.92 Å)", "Sb1": "6 Sc (4 at 2.88 and 2 at 2.93 Å) [octahedron, angles 85 to 95°]", "Sb2": "6 Sc (2 at 2.88, 2 at 2.89 and 2 at 2.92 Å) [octahedron, angles 85 to 94°]", "As": "6 Sc at 2.74 Å [AsSc₆ octahedron]", "Se": "6 Sc (2 at 2.80 and 4 at 2.81 Å) [SeSc₆ octahedron, angles 86 to 92°]"}, "shortest_distances_of_other_pairs_Å": {"Sc–Sc": 3.83, "Sb–Sb": 3.97}, "lowest_mixture_of_other_formulas": [{"formula": "ScSb", "space_group": "Fm-3m", "share_of_atoms": 0.333, "formation_energy_eV_per_atom": -1.121, "structure_is_from": "the Materials Project"}, {"formula": "Sc2AsSe", "space_group": "P6_3/mmc", "share_of_atoms": 0.333, "formation_energy_eV_per_atom": -1.767, "structure_is_from": "Alexandria"}, {"formula": "Sc2SbSe", "space_group": "Pnma", "share_of_atoms": 0.333, "formation_energy_eV_per_atom": -1.494, "structure_is_by_analogy": true}], "energy_above_that_mixture_meV_per_atom": 25}, "notes_on_the_results": {"notes": ["Through its 1 As and 2 Se, each Sc shares edges with 3 Sc, and corners with 9 Sc (Sc–As/Se–Sc 91 to 180°). That count leaves out Sb.", "The formation energy is relative to hcp Sc (ferromagnetic in r²SCAN, unlike the real metal; the moments lower that metal by about 40 meV per Sc atom), rhombohedral Sb, black As (not its usual form) and trigonal Se.", "No lower state came from starting with parallel spins."]}, "run_times": {"relaxation_and_ground_state": ["The learned potential PET-MAD, first guess at the structure, which DFT may not use (12 atoms): 11 s on 4 vCPUs (AMD EPYC).", "r²SCAN single point, 2 runs (12 atoms): 17 s (5×5×5 k-mesh, light settings) and 23 s (32 k-points, spin-polarised) on 4 vCPUs (AMD EPYC).", "r²SCAN single point, 3 runs (12 atoms): from 5 s (5×5×5 k-mesh, spin-polarised, light settings) to 14 s (288 k-points) on 16 vCPUs (AMD EPYC), summing to 29 s.", "r²SCAN relaxation (12 atoms, 135 k-points, 6 steps): 9 s on 16 vCPUs (AMD EPYC).", "r²SCAN single point with band energies (12 atoms, 192 k-points, bands at 272 k-points): 21 s on 16 vCPUs (AMD EPYC).", "r²SCAN single point with density of states (12 atoms, 80 k-points, 640-point k-mesh for the density of states): 14 s on 16 vCPUs (AMD EPYC).", "r²SCAN+SOC single point with density of states (12 atoms, 80 k-points, 640-point k-mesh for the density of states): 53 s on 16 vCPUs (AMD EPYC).", "Together these used 37 vCPU-minutes."]}}